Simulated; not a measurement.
{"formula": "Sc4InGa3", "space_group": "Pmm2", "property": "electric field gradients and quadrupole couplings", "method": {"name": "r²SCAN", "program": "dft", "known_error": "In our tests on 74 crystals, none a known magnet or with a U, 83 quadrupole couplings lay typically 10% from the measured ones, but small ones can be far off, and in four salts with nearly degenerate d orbitals Fe's Mössbauer splittings were mostly 1.6 to 3 times too large."}, "notes": ["The gradients are for atoms at rest. Vzz is the tensor's principal value of largest size. A coupling is the size of eQVzz/h, for the isotope's tabulated quadrupole moment Q (Stone, IAEA, INDC(NDS)-0833, 2021). A site's number counts its element's sites in the structure's order.", "Spin–orbit coupling is left out, which can move the gradients at and beside In. In our tests it moved some heavy elements' by next to nothing, and Bi's in Bi₂Se₃ by over half.", "The gradients are those of the magnetic state, whose order, uneven filling of the orbitals or slight distortion can give a site a gradient or an asymmetry that the structure's symmetry forbids. Where it makes a site's atoms differ, the largest is given. An NQR line leaves out the hyperfine field of that order, which would split it."], "caution": "Some of these results are doubtful; see the notes after them.", "values": {"sites": {"Sc1": {"Vzz_1e21_V_per_m2": 0.64, "asymmetry": 0.27, "isotope": "45Sc", "quadrupole_coupling_size_MHz": 3.42, "highest_NQR_line_MHz": 0.728}, "Sc2": {"Vzz_1e21_V_per_m2": -0.91, "asymmetry": 1.0, "isotope": "45Sc", "quadrupole_coupling_size_MHz": 4.83, "highest_NQR_line_MHz": 0.925}, "Sc3": {"Vzz_1e21_V_per_m2": 0.66, "asymmetry": 0.69, "isotope": "45Sc", "quadrupole_coupling_size_MHz": 3.49, "highest_NQR_line_MHz": 0.709}, "Sc4": {"Vzz_1e21_V_per_m2": 0.69, "asymmetry": 0.49, "isotope": "45Sc", "quadrupole_coupling_size_MHz": 3.68, "highest_NQR_line_MHz": 0.769}, "In": {"Vzz_1e21_V_per_m2": 5.59, "asymmetry": 0.71, "isotope": "115In", "quadrupole_coupling_size_MHz": 104, "highest_NQR_line_MHz": 16.6}, "Ga1": {"Vzz_1e21_V_per_m2": -2.45, "asymmetry": 0.78, "Vzz_axis": "along a", "isotope": "69Ga", "quadrupole_coupling_size_MHz": 10.1, "highest_NQR_line_MHz": 5.56}, "Ga2": {"Vzz_1e21_V_per_m2": 2.96, "asymmetry": 0.68, "Vzz_axis": "along b", "isotope": "69Ga", "quadrupole_coupling_size_MHz": 12.3, "highest_NQR_line_MHz": 6.58}, "Ga3": {"Vzz_1e21_V_per_m2": 2.52, "asymmetry": 0.99, "isotope": "69Ga", "quadrupole_coupling_size_MHz": 10.4, "highest_NQR_line_MHz": 5.99}}}, "structure": {"cell": {"a": 4.102, "b": 3.949, "c": 10.366}, "sites": [["Sc", "1a", 0, 0, 0], ["Sc", "1b", 0, 0.5, 0.2637], ["Sc", "1c", 0.5, 0, 0.4835], ["Sc", "1d", 0.5, 0.5, 0.7734], ["In", "1a", 0, 0, 0.7111], ["Ga", "1b", 0, 0.5, 0.5359], ["Ga", "1c", 0.5, 0, 0.2083], ["Ga", "1d", 0.5, 0.5, 0.051]], "relaxed_in": "r²SCAN", "starting_structure": "a calculated one from the Alexandria database"}, "ground_state": {"method": "r²SCAN", "program": "dft", "energy_above_hull_meV_per_atom": 53, "magnetic_order": "ferromagnetic", "kind_of_order_is_decided_in_this_method": false}, "notes_on_the_results": {"notes": ["By Löwdin's projections, Ga1's p orbital along the axis of Vzz holds 1.00 electrons, and the two across it 0.86 each on average; Ga2's p orbital along the axis of Vzz holds 0.79 electrons, and the two across it 0.97 each on average; Ga3's p orbital along the axis of Vzz holds 0.79 electrons, and the two across it 0.96 each on average. These counts move charge from anions to cations, so they compare only between sites with like neighbours, and to about 0.03 electron. In our tests an imbalance of under 0.2 electron followed the gradient poorly.", "At Sc1, Sc2, Sc3, Sc4 and In, a coarser mesh of k-points may change the gradient by up to a quarter, or by 0.04 × 10²¹ V/m² where it is small.", "Where the asymmetry is near 1, Vzz's sign and axis say little.", "The remaining notes are on the crystal's structure and ground state.", "The magnetic order is undecided, since the lowest states are too close to rank with confidence. DFT often gives a metal weak moments that the real one lacks, so this one's may not be real."]}, "run_times": {"this_property": ["r²SCAN single point with electric field gradients, 2 runs (8 atoms, spin-polarised): 1.8 min (1,170 k-points) and 4.3 min (2,340 k-points) on 16 vCPUs (Intel Xeon).", "r²SCAN single point (8 atoms, 528 k-points, spin-polarised): 68 s on 16 vCPUs (Intel Xeon).", "Together these used 1.9 vCPU-hours."]}}